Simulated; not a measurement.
{"formula": "Ba3MnNb2O9", "space_group": "P-3m1", "property": "refractive index and optical absorption", "method": {"name": "r²SCAN+U by independent particles, moved to HSE06's gap, without excitons, local fields, phonons or spin–orbit coupling", "program": "dft", "known_error": "We have no test on magnets, and in our tests on 54 other crystals with direct gaps over 1.2 eV, it missed the refractive index measured below the gap by 3% on average."}, "notes": ["In a magnet one shift for all transitions is crude, and those within an ion's own shell, which colour many such crystals, are missing.", "The onsets share the error of HSE06's gap. In our tests on 44 magnetic insulators of 3d metals, HSE06 missed the measured gap, mostly an edge of absorption, by 0.7 eV on average, and was usually too wide.", "The remaining notes are on the crystal's structure and ground state.", "In our tests on oxides of divalent Mn or Ni, the gap in r²SCAN with a U was mostly too narrow, by up to 1.8 eV.", "r²SCAN+U can choose the wrong magnetic order, or give one to a crystal that really has none."], "caution": "Some of these results are doubtful; see the notes after them.", "values": {"refractive_index_at_long_wavelengths": 2.14, "electronic_permittivity": 4.56, "refractive_index_at_589_nm": 2.2, "refractive_index_at_589_nm_by_polarisation": {"across c": 2.2, "along c": 2.18}, "birefringence_at_long_wavelengths": 0.021, "birefringence_at_589_nm": 0.022, "abbe_number": 25, "onset_of_direct_absorption_at_1_per_μm_eV": 3.38, "onset_above_band_gap_eV": 0.54, "onset_of_direct_absorption_at_10_per_μm_eV": 4.7, "direct_absorption_at_589_nm_per_μm": 0, "efficiency_of_an_ideal_solar_cell_0.5_μm_thick_by_direct_absorption_percent": 1.3}, "structure": {"cell": {"a": 5.831, "c": 7.169}, "sites": [["Ba", "1a", 0, 0, 0], ["Ba", "2d", "1/3", "2/3", 0.3338], ["Mn", "1b", 0, 0, 0.5], ["Nb", "2d", "1/3", "2/3", 0.8252], ["O", "3e", 0.5, 0, 0], ["O", "6i", 0.1739, 0.8261, 0.6791]], "relaxed_in": "r²SCAN+U (U = 1.7 eV on Mn)", "starting_structure": "a measured one from the Crystallography Open Database"}, "ground_state": {"method": "r²SCAN+U", "program": "dft", "energy_above_hull_meV_per_atom": 0, "magnetic_order": "antiferromagnetic"}, "notes_on_the_results": {"notes": ["Every transition is moved up by 0.93 eV, which makes the least direct gap 3.05 eV, as in HSE06. The band gap in HSE06 is 2.85 eV, and without phonons nothing is absorbed between the two.", "The transition across r²SCAN+U's least direct gap is forbidden or nearly so: its Kane energy 2|p|²/m is under 0.01 eV. The first transition at that point whose mean Kane energy is 1 eV or more lies 1.83 eV higher.", "Direct absorption that is under 1 per μm, but can still matter in a thick piece, begins at the least direct gap of 3.05 eV.", "Some polarisation reaches 1 per μm at 3.34 eV, and at 3.43 eV all of them do, a spread of 0.09 eV. By axis, it is first reached at 3.40 eV across c and 3.36 eV along c.", "Up to 10 eV, the mean ε₂, smoothed, has a peak of 6.6 at 6.6 eV.", "Sunlight (AM1.5G) offers 2.7 mA/cm² above the band gap of 2.85 eV, of which a film 500 nm thick on a mirror, with no reflection at its front, absorbs 0.5. With only the radiative loss of a perfect absorber with that gap, a film's efficiency would be 1.3%.", "The order of its spins splits polarisations that the given structure makes alike, so the spread of the onsets is unsure, and the birefringence may owe something to that order."]}, "run_times": {"this_property": ["HSE06 single point with band energies (30 atoms, 24 k-points, bands at 6 k-points, spin-polarised): 7.7 min on 16 vCPUs (AMD EPYC).", "r²SCAN+U single point with independent-particle optics, 2 runs (30 atoms, 144 k-points, spin-polarised): 44 s (1 k-point for the optics, 103 empty bands) and 34 min (150 empty bands) on 16 vCPUs (AMD EPYC).", "Together these used 11 vCPU-hours."]}}